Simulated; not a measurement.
{"step": "CH3O* → CH3* + O*", "face": "MnP-type RhSi(011)", "about": "Part of a network of reactions for the thermal atomic layer deposition of RhSi on itself. The slab was cut from the crystal at rev-vdW-DF2's lattice (a = 5.570, b = 3.107, c = 6.393 Å), and is 7.0 Å thick, with its lowest 50% of atoms held and Si outermost. In rev-vdW-DF2 it had the lowest surface energy of 38 endings of 9 low-index faces that aren't polar, each in its smallest cell, at chemical potentials midway between those of the film's equilibria with its two neighbouring solids. In rev-vdW-DF2's tests of this slab with Cl, CO and an adatom, a finer k-mesh than the energies' moved an energy of adsorption by up to 0.02 eV (1.2%), and more held layers by 0.05 eV (3.8%), where the percentages are of those energies' mean size. The film is taken to be this form of the crystal, though it may grow in another, or be amorphous.", "method": "Plane-wave PAW DFT in our DFT code. rev-vdW-DF2 made the structures and vibrations, from starts that learned potentials proposed, and r²SCAN+rVV10, optB88-vdW and RPBE are single points on those structures. optB88-vdW is close kin to rev-vdW-DF2, so their agreement shows little, and RPBE has no dispersion, so it binds large fragments too weakly. A star marks what is adsorbed. Each fragment is alone in its cell on a clean face, where a film that grows is crowded and rough. Energies are electronic, with no zero-point energy unless they say so. The slab is Rh48Si48, with its lowest 48 atoms held, in a cell of 1.58 nm² by 25 Å, with a dipole correction. Its k-mesh is 2×2 shifted for structures and 2×2 shifted for energies, which are extrapolated from a Gaussian smearing of 0.2 eV. Each energy had a search for lower electronic states. rev-vdW-DF2's also tested for a magnet, and the other methods have spin only where it found one. Wavenumbers are with the slab held still, so by the reduced mass the stretch of a bond to one of its atoms is too low, by up to about half where that atom is much the lighter. Reactants and products are each at their lowest found, and apart, from runs that aren't among those timed here. Atoms count as bonded within 1.22 times the sum of their covalent radii plus 0.1 Å, and hollows of different stacking aren't told apart.", "search": "The learned potential PET-MAD began 18 scans and 40 guesses with the bonds half made, and refined the lowest, which it also tried at 24 other places. Another learned potential climbed from 32 copies of the lowest tops. DFT tried 4 of the lowest paths, and a lower one may exist. Moves between sites and conformers are taken to be faster than the step. One calculator jumped between all these structures, which is the likely cause of any warning on its trajectory's energy.", "known_errors": ["Against 15 barriers of small molecules on Ru, Rh, Ir and NiAl, derived from measurements (three are those of functionals that match molecular beams, one of them RPBE), the mean absolute error was 0.41 eV (46% of the mean size) in rev-vdW-DF2, 0.50 (55%) in r²SCAN+rVV10, 0.35 (39%) in optB88-vdW and 0.16 (18%) in RPBE. On average rev-vdW-DF2 put the 7 from the gas 0.56 eV (77%) too low, the 5 splittings on the surface 0.29 eV (31%) too low and the 3 recombinations 0.28 eV (22%) too high. In rev-vdW-DF2, 29 differences between them of over 0.2 eV (0.87 on average) were 58% off, and 86% had the right sign. So rev-vdW-DF2 missed our pass mark (0.2 eV and 25%, with differences under 50% off and 85% right in sign). RPBE met it. Trends between faces are barely tested. No measured case had a halogen, a precursor or a large ligand, or was on Mo or a silicide.", "A random 162 steps were searched again on PET-MAD alone, about three times as hard and from another seed. In rev-vdW-DF2 its top was over 0.1 eV lower (about 14% of a typical barrier) in 24, and that much higher in 11. Only 10 of the lower ones were converged saddles that lead to the products, and those were at most 0.5 eV lower.", "As a test of the program alone, VASP made r²SCAN+rVV10 single points on the same structures for 1099 steps of smaller fragments without spin. Its barriers differed from our DFT code's by a mean 0.004 eV (0.6% of their mean size), and by at most 0.03."], "outcome": "The top is a saddle that was converged on DFT's forces, with a negative curvature along its mode. DFT relaxations from its two sides gave the structures before and after it. Those could stop at 0.05 eV/Å, so either may be a shelf and no true minimum.", "top_above_the_reactants_eV": {"rev-vdW-DF2": 2.24, "r²SCAN+rVV10": 2.42, "optB88-vdW": 2.25, "RPBE": 2.38, "range": "0.18 eV, 8% of their mean size (0.18 eV without RPBE)"}, "reaction_energy_eV": {"rev-vdW-DF2": 0.15, "r²SCAN+rVV10": 0.14, "optB88-vdW": 0.1, "RPBE": 0.18, "range": "0.08 eV, 56% of their mean size (0.05 eV without RPBE)", "signs": "agree"}, "rates": {"about": "By transition-state theory, at kT/h over the highest in free energy of the top and the two sides, with no tunnelling, diffusion or count of equivalent paths. Where two fragments meet, a constant is per site, and is to be multiplied by both coverages. The adsorbate's atoms vibrate harmonically on a rigid slab, with imaginary modes and those under 50 cm⁻¹ raised to that, which understates the entropy of what is loosely bound.", "°C": [200, 300, 400], "forward": {"rev-vdW-DF2_zero_point_change_to_the_top_eV": -0.11, "rev-vdW-DF2_prefactor_over_the_top_at_300_°C_per_s": "1.3e+12", "log10_rate_constant_per_s": {"rev-vdW-DF2": [-10.6, -6.6, -3.8], "r²SCAN+rVV10": [-12.5, -8.1, -5.1], "optB88-vdW": [-10.6, -6.6, -3.8], "RPBE": [-12.1, -7.8, -4.8], "range": [1.9, 1.5, 1.3], "range_without_RPBE": [1.9, 1.5, 1.3]}}, "backward": {"rev-vdW-DF2_zero_point_change_to_the_top_eV": -0.03, "rev-vdW-DF2_prefactor_over_the_top_at_300_°C_per_s": "2.2e+12", "log10_rate_constant_per_s": {"rev-vdW-DF2": [-9.6, -5.7, -3.0], "r²SCAN+rVV10": [-11.6, -7.4, -4.5], "optB88-vdW": [-10.1, -6.2, -3.4], "RPBE": [-10.8, -6.7, -3.9], "range": [2.0, 1.7, 1.5], "range_without_RPBE": [2.0, 1.7, 1.5]}}}, "in_rev-vdW-DF2": {"apart": {"CH3O*": "O to 1 Si", "CH3*": "C to 1 Si", "O*": "O to 1 Rh and 1 Si"}, "along_the_path": {"before": {"eV_against_the_top_on_the_structures_mesh": -2.23, "parting_C1–O5_Å": 1.43, "bonded": "O to 1 Si"}, "top": {"eV_against_the_top_on_the_structures_mesh": 0.0, "parting_C1–O5_Å": 2.1, "bonded": "C to 1 Rh; H to 1 Rh; O to 1 Si"}, "after": {"eV_against_the_top_on_the_structures_mesh": -0.85, "parting_C1–O5_Å": 3.16, "bonded": "C to 1 Rh; O to 1 Si"}}, "at_the_top": {"bonds_to_the_slab_Å": {"C1–Rh(s)": [2.28], "H4–Rh(s)": [1.98], "O5–Si(s)": [1.6]}, "own_bonds_Å": {"C1–H2": 1.09, "C1–H3": 1.09, "C1–H4": 1.14}, "bader_charge_e": -1.08, "bader_charges_e": {"C1": -0.03, "H2": 0.08, "H3": 0.08, "H4": 0.03, "O5": -1.24}, "work_function_eV": {"clean": 4.84, "with_it": 5.01}, "d_band_centre_of_the_bonded_atoms_when_clean_eV": -2.07, "largest_move_of_a_slab_atom_Å": 0.29, "wavenumbers_cm-1": "507i 112 139 153 239 333 687 730 844 1145 1266 1392 2550 3072 3169", "structure_Å": "C1 0.00 0.00 1.84; H2 0.46 -0.63 2.60; H3 -0.30 0.99 2.17; H4 -0.86 -0.54 1.33; O5 1.93 0.83 1.85; Rh(s) 0.10 -0.46 -0.39; Si(s) 2.21 0.70 0.28"}}, "run_times": ["a search for a fragment's poses with the learned potential PET-MAD (101 atoms): 279 s on 16 vCPUs (AMD EPYC).", "a search for a step's saddles with the learned potential PET-MAD (101 atoms): 1,042 s on 16 vCPUs (AMD EPYC).", "rev-vdW-DF2 search for a saddle and its ends in our DFT code, with the learned potential PET-MAD choosing the steps, 2 runs (101 atoms): 727 to 1,104 s each on 16 vCPUs (AMD EPYC).", "rev-vdW-DF2 relaxation of a slab in our DFT code (96 atoms): 34 s on 16 vCPUs (AMD EPYC).", "rev-vdW-DF2 single point on a slab in our DFT code, with a search for lower electronic states, 3 runs (96 to 101 atoms): 30 to 298 s each on 16 vCPUs (AMD EPYC).", "r²SCAN+rVV10 single point on a slab in our DFT code, with a search for lower electronic states, 2 runs (96 to 101 atoms): 138 to 164 s each on 16 vCPUs (AMD EPYC).", "optB88-vdW single point on a slab in our DFT code, with a search for lower electronic states, 2 runs (96 to 101 atoms): 26 to 49 s each on 16 vCPUs (AMD EPYC).", "RPBE single point on a slab in our DFT code, with a search for lower electronic states, 2 runs (96 to 101 atoms): 19 to 25 s each on 16 vCPUs (AMD EPYC).", "searches for saddles and their ends with a learned potential, and not DFT (101 atoms): 34 s on one shared H100.", "rev-vdW-DF2 force constants of an adsorbate by finite differences in our DFT code (101 atoms): 654 s on 16 vCPUs (AMD EPYC)."]}